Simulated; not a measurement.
{"formula": "Mn3FeIr12", "space_group": "P4/mmm", "property": "relaxed structure and formation energy", "method": {"name": "r²SCAN", "program": "dft", "known_error": "On magnetic metals in our tests, it missed measured formation enthalpies by 0.08 eV per atom and volumes by 2% on average. Its competing phases and elements may have used any of our builds. Put on one zero, their energies agreed within 0.13 meV per atom in nine of ten, but about one magnetic run in fifty ended in another state."}, "notes": ["A learned potential took the relaxation's first steps, and DFT finished it. No distortion of lower symmetry was looked for, except any that an order of spins or orbitals brings, so the crystal may be unstable against one.", "The values with spin–orbit coupling rest on a further run, with no atom moved and the spins started along c. All the others leave it out.", "The hull is built from a list of measured and predicted phases of these elements, in the same method. Most of those were relaxed by a learned potential and then loosely by DFT, which in a few left the potential's cell as it was.", "In our tests the cohesive energies of 22 transition metals missed by 0.4 eV per atom on average, and a compound carries its elements' errors in proportion.", "The states at the Fermi level are averaged over about 0.1 eV.", "A label such as Mn1 counts that element's sites, in the structure's order.", "The formation energy is relative to antiferromagnetic δ-Mn (lower in r²SCAN than its usual form), ferromagnetic bcc Fe and fcc Ir.", "Our list of phases has no other structure of this formula, so none was compared.", "r²SCAN puts the magnetic metals Cr, Fe and Co too low in energy beside many of their compounds, so one that has been made can seem unstable, most of all where that element is among its competing phases. In our tests, the formation energies of CoSb, Co₂P, Zr₂Co, HfCo₂, FeGe, FeSi and Cr₃Si lay about 0.1 to 0.2 eV per atom above measured ones, but those of Pt's alloys with Cr or Fe (CrPt₃, FePt, FePt₃ and Fe₃Pt) lay about as far below.", "r²SCAN can give a metal moments that are too large, or that the real one lacks, and can choose the wrong order."], "structure": {"cell": {"a": 3.813, "c": 15.296}, "sites": [["Mn", "1a", 0, 0, 0], ["Mn", "2g", 0, 0, 0.2511], ["Fe", "1b", 0, 0, 0.5], ["Ir", "1c", 0.5, 0.5, 0], ["Ir", "1d", 0.5, 0.5, 0.5], ["Ir", "2h", 0.5, 0.5, 0.2504], ["Ir", "4i", 0, 0.5, 0.1254], ["Ir", "4i", 0, 0.5, 0.376]], "relaxed_in": "r²SCAN", "before_relaxation": {"source": "a calculated one from the Alexandria database", "space_group": "P4/mmm", "cell": {"a": 3.826, "c": 15.299}, "sites": [["Mn", "1a", 0, 0, 0], ["Mn", "2g", 0, 0, 0.2492], ["Fe", "1b", 0, 0, 0.5], ["Ir", "1c", 0.5, 0.5, 0], ["Ir", "1d", 0.5, 0.5, 0.5], ["Ir", "2h", 0.5, 0.5, 0.25], ["Ir", "4i", 0, 0.5, 0.1253], ["Ir", "4i", 0, 0.5, 0.3748]]}}, "values": {"formation_energy_eV_per_atom": -0.195, "energy_above_hull_meV_per_atom": 25, "cohesive_energy_eV_per_atom": 6.43, "band_gap_eV": 0.0, "states_at_fermi_level_per_eV_per_atom": 0.89, "unenhanced_sommerfeld_coefficient_mJ_per_K2_per_mol_of_atoms": 2.11, "density_g_per_cm3": 18.87, "volume_Å3_per_atom": 13.9, "magnetic_order": "ferrimagnetic", "kind_of_order_is_decided_in_this_method": true, "net_moment_μB_per_formula_unit": 0.86, "formation_energy_with_spin_orbit_eV_per_atom": -0.203, "band_gap_with_spin_orbit_eV": 0.0, "states_at_fermi_level_with_spin_orbit_per_eV_per_atom": 0.84, "dimensions_of_bonding": 3, "is_polar": false, "nearest_neighbours_Å": {"Fe–Ir": 2.69, "Ir–Ir": 2.69, "Mn–Ir": 2.7}, "neighbours": {"Mn1 and Mn2": "12 Ir at 2.70 to 2.71 Å [cuboctahedron]", "Fe": "12 Ir (8 at 2.69 and 4 at 2.70 Å) [cuboctahedron]", "Ir1, Ir3 and Ir4": "4 Mn at 2.70 to 2.71 Å and 8 Ir at 2.70 to 2.71 Å [cuboctahedron]", "Ir2": "8 Ir at 2.69 Å and 4 Fe at 2.70 Å [cuboctahedron]", "Ir5": "2 Fe at 2.69 Å, 8 Ir (2 at 2.69, 4 at 2.70 and 2 at 2.71 Å) and 2 Mn at 2.70 Å [cuboctahedron]"}, "shortest_distances_of_other_pairs_Å": {"Mn–Fe": 3.81, "Mn–Mn": 3.81, "Fe–Fe": 3.81}, "lowest_mixture_of_other_formulas": [{"formula": "MnIr7", "space_group": "Fm-3m", "share_of_atoms": 0.667, "formation_energy_eV_per_atom": -0.144, "structure_is_from": "Alexandria"}, {"formula": "MnIr", "space_group": "P4/mmm", "share_of_atoms": 0.208, "formation_energy_eV_per_atom": -0.471, "structure_is_by_analogy": true}, {"formula": "FeIr", "space_group": "Pm-3m", "share_of_atoms": 0.125, "formation_energy_eV_per_atom": -0.2, "structure_is_by_analogy": true}], "energy_above_that_mixture_meV_per_atom": 25}, "run_times": {"relaxation_and_ground_state": ["The learned potential PET-OMat, first guess at the structure, which DFT may not use (16 atoms): 7 s on 4 vCPUs (Intel Xeon).", "r²SCAN single point, 2 runs (16 atoms, spin-polarised): 17 s (200 k-points, light settings) and 22 s (36 k-points) on 4 vCPUs (AMD EPYC).", "r²SCAN single point, 17 runs (spin-polarised): from 5 s (16 atoms, 243 k-points, light settings) to 3.0 min (32 atoms, 588 k-points) on 16 vCPUs (AMD EPYC), summing to 8.2 min.", "r²SCAN relaxation, 5 runs (spin-polarised): from 20 s (16 atoms, 196 k-points, 5 steps) to 2.7 min (32 atoms, 588 k-points, 4 steps) on 16 vCPUs (AMD EPYC), summing to 5.1 min.", "r²SCAN single point with band energies (16 atoms, 1,176 k-points, bands at 111 k-points, spin-polarised): 54 s on 16 vCPUs (AMD EPYC).", "r²SCAN single point with density of states (16 atoms, 98 k-points, 784-point k-mesh for the density of states, spin-polarised): 20 s on 16 vCPUs (AMD EPYC).", "r²SCAN+SOC single point with density of states (16 atoms, 98 k-points, 784-point k-mesh for the density of states): 62 s on 16 vCPUs (AMD EPYC).", "Together these used 4.2 vCPU-hours."]}}